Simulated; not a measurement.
{"formula": "CuInTe2", "space_group": "I-42d", "property": "piezoelectric response", "method": {"name": "r²SCAN+rVV10, from the Berry phases and stresses of strained cells, the Born charges and the vibrations at Γ, at 0 K, with the response to a field in r²SCAN", "program": "dft", "known_error": "In our tests of r²SCAN on three crystals like wurtzite, d₃₃ was 2 to 20% from the measured one, and a soft crystal's coefficients, or those whose electrons' and atoms' parts largely cancel, can be much further off."}, "notes": ["The coefficients are the independent ones of one domain, in Voigt's notation, with x along a and y in the plane of a and b. e is for a held strain, and d for a free crystal.", "The values leave out spin–orbit coupling.", "The remaining notes are on the crystal's structure and ground state.", "The ground state's two gaps alone don't show whether spin–orbit coupling has inverted the bands.", "r²SCAN+rVV10 puts Cu's and Ag's filled d levels too high, so such a compound's gap is typically 0.6 to 1.1 eV too narrow, and can close.", "With spin–orbit coupling a gap in r²SCAN+rVV10 is usually too narrow, unless the bands are inverted, so it needn't be nearer the real one than the gap without."], "caution": "Some of these results are doubtful; see the notes after them.", "values": {"largest_longitudinal_e_C_per_m2": null, "largest_longitudinal_d_pC_per_N": null, "largest_shear_d_pC_per_N": null, "size_of_hydrostatic_d_pC_per_N": null, "largest_longitudinal_g_mV_m_per_N": null, "largest_thickness_coupling_k2_percent": null, "largest_shear_thickness_coupling_k2_percent": null, "largest_clamped_film_e31f_C_per_m2": null, "largest_harvesting_figure_GPa": null, "e_C_per_m2": null, "d_pC_per_N": null}, "structure": {"cell": {"a": 6.199, "c": 12.415}, "sites": [["Cu", "4a", 0, 0, 0], ["In", "4b", 0, 0, 0.5], ["Te", "8d", 0.2156, 0.25, 0.125]], "relaxed_in": "r²SCAN+rVV10", "starting_structure": "a measured one from the Crystallography Open Database"}, "ground_state": {"method": "r²SCAN+rVV10", "program": "dft", "energy_above_hull_meV_per_atom": 0, "magnetic_order": "none"}, "notes_on_the_results": {"notes": ["The numbers that follow are only as calculated, and are too unsure to count as results. The response to a field didn't converge with the k-points. The DFT code puts the error of ε∞ at 3.", "Piezoelectric stress coefficients, with x along a and y in the plane of a and b: e₁₄ = 0.01 and e₃₆ = 0.05 C/m². Strain coefficients, for a free crystal, as calculated but too unsure to count: d₁₄ = 0.2 and d₃₆ = 1.7 pC/N.", "Elastic constants, with the atoms free and no field: C₁₁ = 70.2, C₁₂ = 43.9, C₁₃ = 43.1, C₃₃ = 69.5, C₄₄ = 29.9 and C₆₆ = 30.3 GPa.", "The longitudinal e is largest in size along (x, y, z) = (0.58, 0.58, 0.58), at +0.03 C/m². Of that, −0.65 comes from the electrons with the atoms held, and +0.68 from the atoms' shifts.", "A plate's most nearly longitudinal thickness vibration has a coupling k² of under 0.1%, however the plate is cut. A shear thickness vibration's k² is under 0.1% in any cut.", "In a film that its substrate holds in the plane, the transverse coefficient e₃₁,f, which is the charge on its faces for a stretch in the plane, is up to 0.05 C/m² in size, with the film's normal along c. The harvesting figure e₃₁,f²/ε is under 0.1 GPa.", "In size, the largest longitudinal d is 0.4 pC/N, along (x, y, z) = (0.58, 0.58, 0.58). The largest voltage coefficient g of a plate with electrodes on its faces, which is d over the free crystal's permittivity, both along its normal, is 3.4 mV m/N, along (x, y, z) = (0.58, 0.58, 0.57). The largest shear coefficient of any cut is 1.7 pC/N in size, with the field along c, and the shear in the plane normal to the field. The crystal isn't polar, so an equal pressure on all sides gives no polarisation.", "No total e here reaches 0.1 C/m², and two programs' values can differ by 0.02 C/m², so e and the figures that follow from it are rough."]}, "run_times": {"this_property": ["r²SCAN+rVV10 finite-difference Γ-point phonons with their ground state (8 atoms, 144 k-points): 4.0 min on 16 vCPUs (AMD EPYC).", "r²SCAN DFPT permittivity and Born charges with their ground state (8 atoms, 144 k-points, 1,152-point k-mesh for the field's response in a reduced basis): 4.0 min on 16 vCPUs (Intel Xeon).", "r²SCAN DFPT permittivity and Born charges with their ground state (8 atoms, 800 k-points, 1,600-point k-mesh for the field's response in a reduced basis): 13 min on 32 vCPUs (AMD EPYC).", "r²SCAN+rVV10 single point with Berry-phase polarisation, 5 runs (8 atoms, 8×8×8 k-mesh): 46 s to 2.6 min each on 16 vCPUs, summing to 7.4 min.", "Together these used 11 vCPU-hours."]}}